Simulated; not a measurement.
{"formula": "Zr5P2Te4", "space_group": "R-3m", "property": "electric field gradients and quadrupole couplings", "method": {"name": "r²SCAN+rVV10", "program": "dft", "known_error": "In our tests on 74 crystals, 83 quadrupole couplings of various elements lay typically 10% from the measured ones, and within 25% four times in five, though small ones can be far off."}, "notes": ["The gradients are for atoms at rest. Vzz is the tensor's principal value of largest size. A coupling is the size of eQVzz/h, for the isotope's tabulated quadrupole moment Q (Stone, IAEA, INDC(NDS)-0833, 2021). A site's number counts its element's sites in the structure's order.", "Spin–orbit coupling is left out, which can move the gradients at and beside Te. In our tests it moved some heavy elements' by next to nothing, and Bi's in Bi₂Se₃ by over half."], "caution": "Some of these results are doubtful; see the notes after them.", "values": {"sites": {"Zr1": {"Vzz_1e21_V_per_m2": -1.12, "asymmetry": 0.0, "Vzz_axis": "along c", "isotope": "91Zr", "quadrupole_coupling_size_MHz": 4.76, "highest_NQR_line_MHz": 1.43}, "Zr2": {"Vzz_1e21_V_per_m2": -0.38, "asymmetry": 0.0, "Vzz_axis": "along c", "isotope": "91Zr", "quadrupole_coupling_size_MHz": 1.63, "highest_NQR_line_MHz": 0.49}, "Zr3": {"Vzz_1e21_V_per_m2": -2.85, "asymmetry": 0.0, "Vzz_axis": "along c", "isotope": "91Zr", "quadrupole_coupling_size_MHz": 12.1, "highest_NQR_line_MHz": 3.63}, "P": {"Vzz_1e21_V_per_m2": 0.12, "asymmetry": 0.0}, "Te1": {"Vzz_1e21_V_per_m2": -6.61, "asymmetry": 0.0}, "Te2": {"Vzz_1e21_V_per_m2": 5.99, "asymmetry": 0.0}}}, "structure": {"cell": {"a": 3.816, "c": 61.576}, "sites": [["Zr", "3a", 0, 0, 0], ["Zr", "6c", 0, 0, 0.0639], ["Zr", "6c", 0, 0, 0.4425], ["P", "6c", 0, 0, 0.2473], ["Te", "6c", 0, 0, 0.1399], ["Te", "6c", 0, 0, 0.3643]], "relaxed_in": "r²SCAN+rVV10", "starting_structure": "a calculated one from the Materials Project"}, "ground_state": {"method": "r²SCAN+rVV10", "program": "dft", "energy_above_hull_meV_per_atom": 26, "magnetic_order": "none"}, "notes_on_the_results": {"notes": ["At P, Te1 and Te2, a coarser mesh of k-points may change the gradient by up to a quarter, or by 0.04 × 10²¹ V/m² where it is small."]}, "run_times": {"this_property": ["r²SCAN+rVV10 single point with electric field gradients, 2 runs (11 atoms): 11 s (338 k-points) and 19 s (968 k-points) on 16 vCPUs (AMD EPYC)."]}}